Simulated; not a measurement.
{"formula": "LaCrO3", "space_group": "Pm-3m", "property": "band gap", "method": {"name": "HSE06, without phonons or spin–orbit coupling", "program": "dft", "known_error": "In our tests on 44 magnetic insulators of 3d metals, HSE06 missed the measured gap, mostly an edge of absorption, by 0.7 eV on average, and was usually too wide."}, "notes": ["Whether the gap is direct is judged in the zone of the magnetic cell, which is twice as large as the crystal's primitive cell and folds its bands.", "Excitations within a partly filled d shell can absorb light far below this gap.", "The remaining notes are on the crystal's structure and ground state.", "A real form can lie above another if it is made at high pressure or temperature. DFT can also misrank two forms, as r²SCAN puts rutile above anatase, and hcp Co above bcc.", "r²SCAN+U can choose the wrong magnetic order, or give one to a crystal that really has none."], "structure": {"cell": {"a": 3.875}, "sites": [["La", "1a", 0, 0, 0], ["Cr", "1b", 0.5, 0.5, 0.5], ["O", "3c", 0, 0.5, 0.5]], "relaxed_in": "r²SCAN+U (U = 1 eV on Cr)", "starting_structure": "a calculated one from the Materials Project"}, "values": {"band_gap_eV": 3.48, "gap_type": "indirect", "least_direct_gap_eV": 4.45, "sizes_of_the_largest_moments_within_atomic_spheres_μB": {"Cr": 2.35}}, "measured": ["Measured on LaCrO3 (Pnma): band gap 3.21 eV (powder).", "Measured on LaCrO3 (orthorhombic, Pnma): optical gap 3.4 eV (optical measurement).", "Measured on LaCrO3 (Pnma): ordered moment 2.49 μB (powder, for Cr, neutron diffraction).", "Measured on LaCrO3 (perovskite, Pnma): ordered moment 2.8 μB (for Cr).", "Measured on LaCrO3 (orthorhombic perovskite, Pnma): ordered moment 2.5 μB (for Cr, neutron diffraction)."], "ground_state": {"method": "r²SCAN+U", "program": "dft", "energy_above_hull_meV_per_atom": 40, "band_gap_eV": 2.45, "magnetic_order": "antiferromagnetic"}, "notes_on_the_results": {"notes": ["The remaining notes are on the crystal's structure and ground state.", "The crystal lies 40 meV per atom above another structure of this formula, a measured one (COD 2104121) in space group Pnma."]}, "run_times": {"this_property": ["HSE06 single point (10 atoms, 4×4×4 k-mesh, spin-polarised): 9 s on 16 vCPUs (AMD EPYC)."]}}